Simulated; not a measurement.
{"formula": "RbKLiAlF6", "space_group": "R-3m", "property": "orbital make-up of the electronic states", "method": {"name": "r²SCAN, with Löwdin's projections of the states", "program": "our DFT code", "known_error": "In our tests on 61 crystals, our DFT code and VASP agreed within 0.05 eV on a centre and 1 point on a share nine times in ten, but another choice of orbitals often changes a share by 10 to 60% of itself, and typically moves a centre by 0.1 eV, or by 0.3 for an early metal's d and 0.7 for a metal's p."}, "notes": ["Our DFT code projects the states on free atoms' orbitals, made orthogonal by Löwdin's method, and our own script averages over energy, so counts and shares are approximate.", "A shell's centre is the mean energy of the middle 80% of its filled states, over all its element's atoms, and its marks are the means around their 10% and 90% points. Its count includes its share of the bonds, so a formally empty shell has one too.", "What a shell has below the lowest energy that is counted, as in the 2s bands of N, O and F, is left out, so its count can be short.", "Energies are from the valence-band top, and states are counted down to −12 eV, or −17 for Rb 4p and K 3p. A shell may have gaps between its marks, so its centre is a mean and needn't be a level. Weight in a distant band can pull a mark far out, and the centre too.", "The shares of the highest filled and the lowest empty state are means over any states that are degenerate with them. Those within 0.3 eV can differ, since a flatter band nearby can outweigh that state.", "These states are calculated without spin–orbit coupling, which would split Rb 4p.", "The remaining notes are on the crystal's structure and ground state.", "The gap of a halide in r²SCAN is typically 25 to 35% too narrow, by our tests."], "caution": "Some of these results are doubtful; see the notes after them.", "values": {"filled_shells": {"Rb 4p": {"electrons_per_atom": 5.9, "centre_eV": -6.43, "lower_mark_eV": -6.6, "upper_mark_eV": -5.5}, "K 3p": {"electrons_per_atom": 6.0, "centre_eV": -9.32, "lower_mark_eV": -9.4, "upper_mark_eV": -9.3}, "Al 3p": {"electrons_per_atom": 0.5, "centre_eV": -2.76, "lower_mark_eV": -4.8, "upper_mark_eV": -1.9}, "F 2p": {"electrons_per_atom": 5.8, "centre_eV": -1.39, "lower_mark_eV": -3.1, "upper_mark_eV": -0.3}}, "shares_within_0.3_eV_of_the_valence_band_top_percent": {"F 2p": 99, "the rest": 1}, "shares_within_0.3_eV_of_the_conduction_band_bottom_percent": {"F 2p": 1, "the rest": 98}, "shares_of_the_highest_filled_state_percent": {"F 2p": 100}, "shares_of_the_lowest_empty_state_percent": {"the rest": 100}}, "structure": {"cell": {"a": 5.693, "c": 27.683}, "sites": [["Rb", "6c", 0, 0, 0.2176], ["K", "6c", 0, 0, 0.3718], ["Li", "6c", 0, 0, 0.0963], ["Al", "3a", 0, 0, 0], ["Al", "3b", 0, 0, 0.5], ["F", "18h", 0.1467, 0.8533, 0.9611], ["F", "18h", 0.1518, 0.8482, 0.5378]], "relaxed_in": "r²SCAN", "starting_structure": "a calculated one from the Open Quantum Materials Database"}, "ground_state": {"method": "r²SCAN", "program": "our DFT code", "energy_above_hull_meV_per_atom": 4, "magnetic_order": "none"}, "notes_on_the_results": {"notes": ["The highest energy at which Rb 4p holds most of the states is −6.25 eV, and the next band begins 1.80 eV above that. The highest energy at which K 3p holds most of the states is −9.20 eV, and the next band begins 2.55 eV above that.", "The rest of the states lies in shells that aren't named, such as most elements' outer s, or in no orbital, as between the atoms. At the conduction-band bottom it is so large that the named shells are a poor description. Most metals' empty p shells aren't projected on, so their neighbours' counts and shares take in part of that weight."]}, "run_times": {"this_property": ["Our DFT code, r²SCAN single point with density of states (20 atoms, 5×5×5 k-mesh, 12×12×12 k-mesh for the density of states): 19 s on 16 vCPUs (AMD EPYC)."]}}